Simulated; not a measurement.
{"property": "XPS core-level shifts at a defect", "host": "silicon", "formula": "Si", "space_group": "Fd-3m", "defect": "S on a site of Si next to Te on a site of Si", "symbol": "S_Si–Te_Si(+2)", "charge": 2, "series": ["Core-level shifts of S in silicon", "Core-level shifts of Te in silicon", "Core-level shifts of the host's atoms around a guest on a site of Si next to Te on a site of Si in silicon"], "method": "Every value is calculated by DFT, and not measured, in the plane-wave PAW program VASP 6.6.1. The cell has 216 sites, on a lattice from r²SCAN in our DFT code, with one mean-value k-point, a cutoff of 320 eV and the PAW files S_GW, Si_GW and Te_GW. The start is the lowest state of this charge in an earlier search of many sites, shapes and spins, in r²SCAN and HSE06. Its relaxation is in the meta-GGA r²SCAN, as a closed shell. That state's bonds, charges and core levels are used to choose at most three atoms, within 5.5 Å of the defect. On that structure, r²SCAN, the screened hybrid HSE06 and the GGA PBEsol give each one's binding energy as the difference of two total energies (ΔSCF), without and with a whole core hole. Its electron leaves the cell, the valence electrons relax, and the atoms and the other core electrons are held. The hole has no spin, and there is no spin–orbit coupling. Such an energy holds a constant of the PAW file, so only its shift is given, from a reference in the same supercell. Our own code aligns each cell with the perfect one by its far atoms' core levels, and takes out the potential of a charged defect's images, as Kumagai and Oba's point charges (Phys. Rev. B 89, 195205) in the crystal's calculated static permittivity. The warm-ups start from neutral atoms' density, which in a charged cell draws a harmless warning from VASP's mixer (BRMIX).", "definitions": "A positive shift is to a higher binding energy. It's that between two peaks of one sample, with one Fermi level, in the limit of few defects. A defect that moves the Fermi level also moves all the peaks together, which isn't counted. A charged defect's own potential is counted, with no screening by free carriers or by a nearby defect of the other sign. The initial-state part is from the Kohn–Sham core level in the ground state, and the screening part is the rest, which is negative where the electrons screen the hole better than at the reference. The final state is the one that an SCF with a closed shell reached, and there are no satellites, widths or intensities. Few atoms lie beside a dilute defect, so a shift doesn't show that its peak could be seen. A small v is a vacancy.", "lab_check": "This method missed its lab check, whose mark was a mean miss of 25%. On 36 shifts of a host's atom with one or two known bonds changed, r²SCAN's mean miss was 0.63 eV, or 56% of the measured shifts' mean size (59% in HSE06 and 52% in PBEsol). Of the 34 that were measured at 0.3 eV or more, it gave 33 the right sign and 1 almost no shift, but it gave the smaller shift of Si–H in silicon the wrong sign. All are lines of O, C, Si, Ge or As, so no metal's line was checked, and none was measured at a lone defect in a bulk crystal. They are of the same bond at a surface, at an interface or in a film, where its strain, screening and charge differ. Our shift was too large in 13 of the 14 where our defect was charged (mostly O–H), and too small in 15 of the 22 where it was neutral. On 6 shifts between two forms of a guest, mostly in heavily doped or implanted samples, r²SCAN's mean miss was 2.55 eV (89%), with every sign right. Most of that miss is from two shifts in SiO₂ between forms of opposite charge, which it made about 2.5 times too large.", "known_error": "In our tests in r²SCAN, a cell about twice as large moved 35 shifts at 16 charged defects by a mean 0.02 eV (1.5% of their mean size) and at most 0.08, and 12 shifts at 6 neutral ones by a mean 0.04 eV (6%) and at most 0.15, at a deep defect in silicon. A cutoff of 600 eV with harder PAW files for the light elements moved 20 shifts by a mean 0.01 eV (0.7%). Like atoms' core levels in the perfect cells differ by up to 0.04 eV, and mostly by under 0.01, so a shift of under 0.1 eV means little. Searching 61 defects again, with three times the random moves, found a lower state at 7 of their 183 stable charges (4%).", "notes": ["With one k-point, atoms that should be alike beside a deep defect in silicon can differ in their places and shifts, and the most shifted of them is the one given. ", "In our tests on a few gas molecules, the frozen core of this PAW file for S made S 2p shifts about 6% larger than all-electron ΔSCF's in PySCF.", "In our tests on a few gas molecules, the frozen core of this PAW file for Si made Si 2p shifts about 10% larger than all-electron ΔSCF's in PySCF with bonds to F or Cl, and about 20% with bonds to O."], "lines": [{"line": "S 2p", "atom": "S1", "which": "the defect's own S", "neighbours_in_r²SCAN": "3 Si at 2.28 to 2.29 Å", "against": "the line of S_Si(0) in the same crystal", "note": "With the hole in the reference the far atoms feel only part of the charge that they do of a hole in the perfect crystal (66% in r²SCAN, 72% in HSE06 and 73% in PBEsol). So some charge may have fallen towards that hole, or another final state may lie close by, and this shift is less sure.", "shift_eV": {"r²SCAN": 0.44, "HSE06": 0.48, "PBEsol": 0.39}, "agreement_between_methods": "The three methods agree on the sign. They span 0.09 eV, or 21% of their mean size.", "parts_in_r²SCAN_eV": {"initial_state": 0.06, "screening": 0.38}, "alignment_and_images_included_in_r²SCAN_eV": 0.44, "reference_sites_in_r²SCAN": [{"neighbours": "4 Si at 2.39 to 2.49 Å"}]}, {"line": "Te 3d", "atom": "Te2", "which": "the defect's own Te", "neighbours_in_r²SCAN": "3 Si at 2.57 Å and 1 S at 3.22 Å", "against": "the line of Te_Si(+2) in the same crystal", "shift_eV": {"r²SCAN": -0.83, "HSE06": -0.85, "PBEsol": -0.74}, "agreement_between_methods": "The three methods agree on the sign. They span 0.11 eV, or 14% of their mean size.", "parts_in_r²SCAN_eV": {"initial_state": -0.97, "screening": 0.14}, "alignment_and_images_included_in_r²SCAN_eV": -0.01, "reference_sites_in_r²SCAN": [{"neighbours": "4 Si at 2.62 Å"}]}, {"line": "Si 2p", "atom": "Si3", "which": "the Si whose bonds the defect changes most, or one of several such, which is on or near a site of its own, 2.3 Å from the nearest part of the defect", "neighbours_in_r²SCAN": "1 S at 2.28 Å and 3 Si at 2.33 to 2.37 Å", "against": "the line of Si in the perfect crystal", "note": "With the hole the lowest empty level lies only 0.19 eV in PBEsol above the highest filled one, at this k-point. So some charge may have fallen towards that hole, or another final state may lie close by, and this shift is less sure.", "shift_eV": {"r²SCAN": 1.41, "HSE06": 1.48, "PBEsol": 1.27}, "agreement_between_methods": "The three methods agree on the sign. They span 0.21 eV, or 15% of their mean size.", "parts_in_r²SCAN_eV": {"initial_state": 1.4, "screening": 0.01}, "alignment_and_images_included_in_r²SCAN_eV": 0.45, "reference_sites_in_r²SCAN": [{"neighbours": "4 Si at 2.36 Å"}]}], "structure_in_r²SCAN": {"shape": "One S lies 0.83 Å from a 4-fold site of Si, with 3 Si at 2.28 to 2.29 Å. One Te lies on a 4-fold site of Si, with 3 Si at 2.57 Å and 1 S at 3.22 Å. Those two atoms are 3.22 Å apart.", "largest_force_eV_per_Å": 0.01, "triplet_above_the_closed_shell_at_this_structure_and_k_point_eV": 0.93, "nearest_and_most_shifted_atoms": {"columns": "atom, x, y and z (Å from the defect's middle), and initial-state shift (eV; S 2p, Si 2p and Te 3d) from its own site in the perfect crystal, or for one of the defect's own atoms from its reference", "rows": ["S1 0.930 -0.933 -0.930 +0.06", "Te2 -0.930 0.933 0.930 -0.97", "Si3 1.917 -1.920 0.878 +1.40", "Si4 -0.878 -1.920 -1.917 +1.40", "Si5 1.917 0.879 -1.917 +1.40", "Si6 -2.429 2.434 -0.516 +1.07", "Si7 0.516 2.434 2.430 +1.07", "Si8 -2.430 -0.518 2.430 +1.07", "Si9 0.488 -3.253 -3.255 +0.44", "Si10 3.255 -3.253 -0.488 +0.44", "Si11 3.255 -0.484 -3.255 +0.44", "Si12 1.830 -4.568 -1.829 +0.43", "Si13 1.830 -1.827 -4.570 +0.43", "Si14 4.570 -1.827 -1.830 +0.43", "Si15 1.815 0.906 3.652 +0.60", "Si16 -3.651 0.906 -1.815 +0.60", "Si17 0.427 2.236 -3.158 +0.68", "Si18 3.158 2.236 -0.427 +0.68"]}, "references": {"S_Si(0)": "One S lies on a 4-fold site of Si, with 4 Si at 2.39 to 2.49 Å.", "Te_Si(+2)": "One Te lies on a 4-fold site of Si, with 4 Si at 2.62 Å."}, "primitive_cell_Å": ["0.0000 2.7221 -2.7221", "-2.7221 -2.7221 0.0000", "0.0000 2.7221 2.7221"], "supercell_matrix": [[-3, -6, -3], [-3, 0, 3], [-3, 0, -3]], "nearest_image_Å": 16.3}, "run_times": ["r²SCAN relaxation in VASP, with core levels and a triplet's single point, 3 runs (216 atoms): 613 to 792 s each on 16 vCPUs (AMD EPYC, Intel Xeon).", "r²SCAN relaxation of the perfect cell in VASP, with core levels and Bader charges (216 atoms): 466 s on 16 vCPUs (AMD EPYC).", "r²SCAN single point in VASP, and its Bader charges in critic2 (216 atoms): 447 s on 16 vCPUs (Intel Xeon).", "r²SCAN single points without a core hole and with each, in VASP, from a semilocal warm-up, 4 runs (216 atoms): 456 to 1,272 s each on 16 vCPUs (AMD EPYC, Intel Xeon).", "HSE06 single point without a core hole, in VASP, from a semilocal warm-up, 4 runs (216 atoms): 758 to 1,721 s each on 16 vCPUs (AMD EPYC, Intel Xeon).", "HSE06 single point with a core hole, in VASP, from a semilocal warm-up, 6 runs (216 atoms): 796 to 1,356 s each on 16 vCPUs (AMD EPYC).", "PBEsol single points without a core hole and with each, in VASP, from a semilocal warm-up, 4 runs (216 atoms): 215 to 556 s each on 16 vCPUs (AMD EPYC, Intel Xeon).", "PBEsol single point without a core hole, in VASP, from a semilocal warm-up (216 atoms): 156 s on 16 vCPUs (AMD EPYC)."]}